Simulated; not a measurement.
{"formula": "SiSeS", "space_group": "P2_1/c", "property": "point defect", "of": {"defect": "F on Se's site"}, "method": {"name": "HSE06 supercell at one k-point, with the atoms held where r²SCAN+rVV10 left them after a search in PBEsol, and corrected for its size", "program": "VASP 6.6.1, with our DFT code for the band gap and the permittivities, and pydefect 0.10.1 for the correction", "known_error": "Twenty donors' levels were 0.13 eV from measured ones on average, but the eight deeper than 0.1 eV were 0.3 off and the worst 1.2."}, "notes": ["Charges from +1 to −1 were calculated, in a supercell of 48 atoms whose images lie 10.8 Å apart. There, at one mean-value k-point, away from Γ, VASP relaxed nine defect structures with PBEsol, and then, with r²SCAN+rVV10, the best at each charge that the defect held. A relaxation stops, often at its first step in the second functional, once it is predicted to gain under 4 meV more in the first or 8 meV in the second, and that gain is counted. One that runs out of steps may have up to 50 meV left. The size correction (after Kumagai and Oba) uses a static permittivity of 4.3 to 7.4 by axis.", "Only the nearest neighbours are listed, so longer bonds may be left out.", "The remaining notes are on the crystal's structure and ground state.", "The gap in r²SCAN+rVV10 is typically 20 to 30% too narrow, by our tests."], "caution": "Some of these results are doubtful; see the notes after them.", "values": {"host_band_gap_eV": 3.69, "stable_charges": [1, 0, -1], "transition_levels": [{"charges": "+1/0", "above_valence_band_eV": 1.68, "below_conduction_band_eV": 2.01}, {"charges": "0/-1", "above_valence_band_eV": 2.26, "below_conduction_band_eV": 1.44}]}, "structure": {"cell": {"a": 6.657, "b": 7.685, "c": 6.173, "beta": 108.12}, "sites": [["Si", "4e", 0.1267, 0.1316, 0.1242], ["Se", "4e", 0.2684, 0.129, 0.5122], ["S", "4e", 0.2099, 0.6148, 0.5143]], "relaxed_in": "r²SCAN+rVV10", "starting_structure": "a calculated one, made by putting other elements into a structure from the Materials Project or the Crystallography Open Database and relaxing it with the learned potential PET-OMat"}, "ground_state": {"method": "r²SCAN+rVV10", "program": "our DFT code", "energy_above_hull_meV_per_atom": 5, "magnetic_order": "none"}, "notes_on_the_results": {"notes": ["VASP then ran HSE06 on three of the defect's structures and on the perfect cell, with the atoms held. Those are the states that were stable in r²SCAN or might become so, and the hybrid hasn't tested any other charge. The valence-band top is the perfect cell's highest level, moved by r²SCAN's step from its k-point to the true top, and the gap of 3.7 eV is HSE06's by our DFT code.", "As the Fermi level rises through the gap, the defect's charge goes from +1 to 0, then −1. (+1/0) lies 1.68 eV above the valence-band top and 2.01 eV below the conduction-band bottom. (0/−1) lies 2.26 eV above the valence-band top and 1.44 eV below the conduction-band bottom.", "Counting from the valence-band top, the study from r²SCAN+rVV10's energies, in the same gap, has (+1/0) at 1.58 eV; (0/−1) at 2.23 eV.", "At a charge of +1, it has 2 Si at 1.82 to 1.87 Å, where Se had 2 Si at 2.28 Å, and lies 1.0 Å off the site. At a charge of 0, with one unpaired electron and 70% of the atoms' spin on one Si and one Se, it has 1 Si at 1.62 Å, where Se had 2 Si at 2.28 Å (of which 1 Si is now 2.84 Å away), and lies 0.8 Å off the site. At a charge of −1, it has 1 Si at 1.67 Å, where Se had 2 Si at 2.28 Å (of which 1 Si is now 2.81 Å away), and lies 1.1 Å off the site.", "HSE06 often makes so wide a gap too narrow, by a few tenths of an eV or, in the widest, by over 2 eV, so levels may lie further from one edge or both than is given, and one just inside the true gap may be missed."]}, "run_times": {"this_property": ["Our DFT code, r²SCAN single point, 2 runs (12 atoms): 4 s (36 k-points) and 11 s (144 k-points) on 4 vCPUs (AMD EPYC).", "Our DFT code, r²SCAN single point with band energies (12 atoms, 36 k-points, bands at 99 k-points): 10 s on 16 vCPUs (Intel Xeon).", "Our DFT code, r²SCAN single point with band energies, 3 runs (12 atoms): from 9 s (36 k-points, bands at 15 k-points) to 19 s (72 k-points, bands at 4 k-points) on 4 vCPUs, summing to 43 s.", "Our DFT code, HSE06 single point with band energies (12 atoms, 20 k-points, bands at 3 k-points): 81 s on 16 vCPUs (AMD EPYC).", "Our DFT code, r²SCAN DFPT Γ-point phonons, permittivity and Born charges with their ground state (12 atoms, 36 k-points, further k-points of its own for the field's response): 29 s on 16 vCPUs (AMD EPYC).", "pydefect, finite-size charge corrections, 10 runs: 2 to 4 s each on 4 vCPUs, summing to 31 s.", "Its runs, timed or not, include those on the perfect crystal, and the semilocal search for the defect's structures."]}}